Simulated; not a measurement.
{"title": "an adsorbed Ti atom taking I from the terrace, and leaving as TiI, on Ti(0001) with 1 I on the cell's terrace", "sort": "a metal adatom's uptake of a ligand, and its desorption", "process": "chemical etching, by neutral molecules or atoms in a vacuum, with no ions, light or solvent", "equation": "*Ti + *I → TiI(g)", "notation": "A star marks an atom or group that is bound to the metal, and (g) one molecule in the gas. The adatom is written with every ligand that touches it, whether or not that also touches the terrace.", "surface": "Ti(0001), with one Ti adatom as *Ti, and 1 further I on the terrace in each cell (0.8 per nm²). A learned potential relaxed 228 arrangements, and DFT 3 of the lowest that have just those ligands on the adatom, a further I near it and a whole terrace. The lowest that kept those ligands and the terrace in DFT is used, and another form may be lower.", "series": [{"series": "A metal's adatom takes a ligand from the terrace and desorbs (the element that it takes: I; the atoms of that element that it already has: 0; its other ligands, which are O atoms: 0; the atoms of that element on the cell's terrace: 1)", "what_changes": "the metal and its face", "here": "Ti on Ti(0001)"}, {"series": "A metal's adatom takes a ligand from the terrace and desorbs (the metal and its face: Ti on Ti(0001); the atoms of that element that it already has: 0; its other ligands, which are O atoms: 0; the atoms of that element on the cell's terrace: 1)", "what_changes": "the element that it takes", "here": "I"}, {"series": "A metal's adatom takes a ligand from the terrace and desorbs (the metal and its face: Ti on Ti(0001); the element that it takes: I; its other ligands, which are O atoms: 0; the atoms of that element on the cell's terrace: 1)", "what_changes": "the atoms of that element that it already has", "here": 0}], "method": {"slab": "The slab was cut from the bulk crystal, with 4 atomic layers. The lowest 2 are held at the bulk's places. For this record DFT relaxed all but the 32 held atoms of the slab's 66 (Ti₆₅I), in a periodic cell of 11.71 by 11.71 Å at 120° (1.19 nm²) that is 22.5 Å high.", "dft": "Plane-wave PAW DFT, with a cutoff of 510 eV (around which the plane waves fade out), a 3×3 mesh of k-points centred on Γ, Gaussian smearing of 0.2 eV and a dipole correction. Each gas is one molecule in a box, at the same cutoff. Structures were converged on r²SCAN+rVV10's own forces, to 0.03 eV/Å unless a doubt says otherwise, by our optimiser, in which a learned potential only chooses the next point. Each energy is then a single point with a search for lower electronic states, magnetic ones included. That search keeps the metal's magnetic order.", "search": "Paths were searched with the potential PET-MAD (PET-MAD-S 1.6, learned from r²SCAN without spin), with D3(BJ) added. From 2 choices of reacting atoms it relaxed 95 poses with the bonds half made, tried to climb from 3 of them to saddles, and drove the bonds from 10 other starts, and found 13 paths, repeats included. The choices were of these sorts: with I pulled along the terrace; with I pulled off the terrace. 3 of the lowest paths were then tried in DFT. The record gives the lowest, preferring those without side reactions. Each saddle has a negative curvature in DFT, and was followed down on both sides. A lower path, or another reaction altogether, may exist. Beside those counts, a second search from 23 new starts, with another learned potential, offered DFT one further path.", "zero_point_terms": "They are harmonic, from the vibrations of 5 atoms at and around the reacting bonds, with all the others held.", "warnings": "The optimiser's points go through the program's interface for dynamics, which can warn of a trajectory's energy whenever the search jumps to an unrelated structure. A real change of electronic state at a given structure shows against its single point, and is then listed as a doubt."}, "known_errors": ["This sort of step hasn't been checked against measurements. In a related check of 14 measured bonds of H, O, Cl and I atoms to metals, r²SCAN+rVV10 overbound by a mean 12% (28% in the four with a halogen), where RPBE erred by 5%.", "In 25 such steps whose site and path were searched again, from other seeds and harder, the barrier moved by a mean 0.09 eV (16%). It fell by 0.1 to 0.2 eV in four, and rose by 0.1 to 0.5 eV in six. ", "Energies are electronic ones, extrapolated to no smearing, with no zero-point, thermal or entropy terms and no spin–orbit coupling. They hold for this slab and coverage, and the slab's size wasn't varied for this case.", "The adatom stands for one that a step edge, an ion or earlier etching has supplied, and the cost of making it isn't included. Real metals often etch through a thicker reacted layer, or as dimers and trimers, which weren't calculated."], "doubts": ["The leaving molecule has an open shell, for which semilocal DFT without spin–orbit coupling is less sure. That bears only on the energies to the gas."], "reacting_bonds": {"mechanism_searched": "The adatom binds one more I, which may also stay bound to the terrace. The path ends at the adsorbed TiI, if that has a minimum, and the desorption is then given only as an energy.", "bonds_to_form": ["Ti65–I66"], "bonds_free_to_break_or_stay": ["Ti62–I66", "Ti61–I66"]}, "outcome": "One saddle was found on the path. The step's largest rise is from the path's end to the products apart. At the path's end the new ligand is on 3 terrace atoms.", "values": [{"quantity": "barrier", "definition": "The energy of the saddle less that of the surface before the step.", "eV": {"r²SCAN+rVV10": 0.08, "rev-vdW-DF2": 0.02, "RPBE": 0.06}, "agreement": "The slab's 2 methods with dispersion span 0.06 eV.", "zero_point_term_to_add_eV": {"r²SCAN+rVV10": 0.0}}, {"quantity": "reverse barrier", "definition": "The energy of the saddle less that of the path's end.", "eV": {"r²SCAN+rVV10": 0.19, "rev-vdW-DF2": 0.12, "RPBE": 0.15}, "agreement": "The slab's 2 methods with dispersion span 0.07 eV, or 37% of r²SCAN+rVV10's value.", "zero_point_term_to_add_eV": {"r²SCAN+rVV10": 0.0}}, {"quantity": "largest rise", "definition": "Each method's own largest rise from one state to a later one, between the reactants and the products, among the states that it calculated. In r²SCAN+rVV10 it's from the path's end to the products apart.", "eV": {"r²SCAN+rVV10": 4.78, "rev-vdW-DF2": 5.15, "RPBE": 4.17}, "agreement": "The slab's 2 methods with dispersion span 0.37 eV, or 8% of r²SCAN+rVV10's value.", "zero_point_term_to_add_eV": {"r²SCAN+rVV10": -0.02}}, {"quantity": "reaction energy", "definition": "The energy of the products apart less that of the surface before the step. It's negative where the step releases energy. The surface after was relaxed from this path's end, and may not be in its lowest form.", "eV": {"r²SCAN+rVV10": 4.67, "rev-vdW-DF2": 5.05, "RPBE": 4.07}, "agreement": "The slab's 2 methods with dispersion agree on the sign, and span 0.38 eV, or 8% of r²SCAN+rVV10's value. RPBE, without dispersion, has the same sign as r²SCAN+rVV10.", "zero_point_term_to_add_eV": {"r²SCAN+rVV10": -0.02}}, {"quantity": "reaction energy before anything leaves", "definition": "The energy of the path's end less that of the surface before the step. The path's end may not be the adsorbed product's lowest form.", "eV": {"r²SCAN+rVV10": -0.12, "rev-vdW-DF2": -0.1, "RPBE": -0.09}, "zero_point_term_to_add_eV": {"r²SCAN+rVV10": 0.0}}, {"quantity": "desorption energy of what leaves", "definition": "The energy of the products apart less that of the path's end. It includes the surface's relaxation afterwards, and no barrier to it was searched for. The path's end may not be the adsorbed product's lowest form.", "eV": {"r²SCAN+rVV10": 4.78, "rev-vdW-DF2": 5.15, "RPBE": 4.17}, "agreement": "The slab's 2 methods with dispersion agree on the sign, and span 0.37 eV, or 8% of r²SCAN+rVV10's value. RPBE, without dispersion, has the same sign as r²SCAN+rVV10.", "zero_point_term_to_add_eV": {"r²SCAN+rVV10": -0.02}}], "rate_constants": {"about": "log₁₀ of rates in s⁻¹ over one saddle at one site, by harmonic transition-state theory. Each takes its method's energies, and r²SCAN+rVV10's quantum vibrations of the atoms that the zero-point terms cover, with those under 50 cm⁻¹ raised to that. The spread is that of the methods with dispersion. It isn't the whole error, since tunnelling, other paths, anharmonic motion and the other atoms' entropy are left out. None is given where a barrier is too low for the theory, or from a molecule that the method binds by under 3kT. They haven't been checked against measurements, and aren't rates of growth or etching.", "tables": [{"of": "From the surface before the step over the saddle. The products lie above this saddle, so the whole step can be far slower.", "rates": [{"celsius": 25, "log10_per_second": {"r²SCAN+rVV10": 10.8, "rev-vdW-DF2": null, "RPBE": 11.2}}, {"celsius": 250, "log10_per_second": {"r²SCAN+rVV10": 11.4, "rev-vdW-DF2": null, "RPBE": 11.6}}, {"celsius": 600, "log10_per_second": {"r²SCAN+rVV10": 11.7, "rev-vdW-DF2": null, "RPBE": 11.8}}]}, {"of": "Backwards from the path's end over the saddle.", "rates": [{"celsius": 25, "log10_per_second": {"r²SCAN+rVV10": 9.1, "rev-vdW-DF2": 10.4, "RPBE": 9.9}, "spread_in_decades": 1.3}, {"celsius": 250, "log10_per_second": {"r²SCAN+rVV10": 10.6, "rev-vdW-DF2": 11.3, "RPBE": 11.0}, "spread_in_decades": 0.7}, {"celsius": 600, "log10_per_second": {"r²SCAN+rVV10": 11.3, "rev-vdW-DF2": 11.7, "RPBE": 11.6}, "spread_in_decades": 0.4}]}]}, "notes": ["A separate search found no form of the adsorbed product that lies more than 0.05 eV below the path's end in r²SCAN+rVV10.", "rev-vdW-DF2's values are less sure, since the program warned of the surface before the step, the saddle, the path's end and the surface after the step (unconfirmed state).", "In rev-vdW-DF2 the atoms' moments differ much from r²SCAN+rVV10's in the surface before the step, the saddle, the path's end and the surface after the step.", "In RPBE the atoms' moments differ much from r²SCAN+rVV10's in the surface before the step, the saddle, the path's end and the surface after the step."], "states": {"about": "All of these are r²SCAN+rVV10's, unless a key names another method. An atom's number is its place in the cell, and a bonded neighbour is any atom within about 1.3 times the sum of the covalent radii, which at a saddle can be a mere contact. Energies count from the surface before the step, with any arriving gas far away. An imaginary wavenumber is from DFT's curvature along a direction that the optimiser's model gave, so its size is a lower limit. Bader's charges are left out where their basins were doubtful, and on a slab with covalent bonds between like atoms, where their signs can mislead. Löwdin's are on another scale, and are too positive by the electrons that their orbitals miss, as their mean shows. Atoms' moments are Hirshfeld's. Where a molecule has no bound empty level, its LUMO is a state of its box. A d band's centre is taken from 10 eV below the Fermi level to 5 eV above. The dipole is the whole cell's, and is positive where its positive end is on top.", "in_order": [{"state": "the surface before the step", "is": "a minimum", "energy_eV": 0.0, "lengths_Å": {"Ti65–I66": 4.49, "Ti62–I66": 2.87, "Ti61–I66": 2.88}, "bonded_neighbours_Å": {"Ti61": "9 Ti at 2.80 to 3.08, I66 2.88", "Ti62": "9 Ti at 2.78 to 3.05, I66 2.87", "Ti65": "Ti55 2.30, Ti59 3.33, Ti50 3.35, Ti60 3.37, Ti54 3.37, Ti56 3.40, Ti51 3.40", "I66": "Ti62 2.87, Ti61 2.88, Ti50 2.88"}, "loewdin_charges_e": {"Ti61": 0.26, "Ti62": 0.23, "Ti65": 0.23, "I66": -0.23, "mean of all atoms": 0.17}, "moments_muB": {"cell": 6.34, "Ti61": -1.27, "Ti62": -1.23, "Ti65": 1.55, "I66": -0.18}, "work_function_eV": 3.68, "d_band_centres_from_the_fermi_level_eV": {"Ti61": 0.94, "Ti62": 0.94, "Ti65": 1.22}, "cell's_moment_by_method_muB": {"r²SCAN+rVV10": 6.3, "rev-vdW-DF2": 13.6, "RPBE": 7.1}, "dipole_e_Å": 0.27}, {"state": "the path's start", "is": "a minimum", "energy_eV": 0.0, "lengths_Å": {"Ti65–I66": 4.5, "Ti62–I66": 2.87, "Ti61–I66": 2.88}}, {"state": "the saddle", "is": "a saddle", "energy_eV": 0.08, "lengths_Å": {"Ti65–I66": 3.8, "Ti62–I66": 2.83, "Ti61–I66": 3.29}, "angles_deg": {"Ti62–I66–Ti65": 108, "Ti61–I66–Ti65": 113}, "imaginary_wavenumber_per_cm": 30, "bonded_neighbours_Å": {"Ti61": "9 Ti at 2.82 to 3.06, I66 3.29", "Ti62": "9 Ti at 2.74 to 3.20, I66 2.83", "Ti65": "Ti55 2.30, Ti50 3.23, Ti54 3.26, Ti51 3.30, Ti59 3.36", "I66": "Ti62 2.83, Ti50 2.83, Ti61 3.29, Ti51 3.29"}, "loewdin_charges_e": {"Ti61": 0.26, "Ti62": 0.2, "Ti65": 0.24, "I66": -0.22, "mean of all atoms": 0.17}, "moments_muB": {"cell": 6.49, "Ti61": -1.39, "Ti62": -1.11, "Ti65": 1.53, "I66": -0.13}, "work_function_eV": 3.65, "dipole_e_Å": 0.29, "other_bonds_since_the_reactants": "Ti51–I66 formed"}, {"state": "the path's end", "is": "a minimum", "energy_eV": -0.12, "lengths_Å": {"Ti65–I66": 2.96, "Ti62–I66": 3.02, "Ti61–I66": 4.24}, "bonded_neighbours_Å": {"Ti61": "9 Ti at 2.76 to 3.04", "Ti62": "9 Ti at 2.80 to 3.01, I66 3.02", "Ti65": "Ti55 2.32, Ti51 3.11, Ti50 3.12, Ti56 3.36, Ti54 3.38, I66 2.96", "I66": "Ti51 2.91, Ti50 2.92, Ti65 2.96, Ti62 3.02"}, "loewdin_charges_e": {"Ti61": 0.2, "Ti62": 0.24, "Ti65": 0.29, "I66": -0.21, "mean of all atoms": 0.17}, "moments_muB": {"cell": 6.06, "Ti61": -1.48, "Ti62": -1.29, "Ti65": 1.45, "I66": -0.12}, "work_function_eV": 3.72, "dipole_e_Å": 0.24, "other_bonds_since_the_reactants": "Ti51–I66 formed"}, {"state": "the surface after the step", "is": "a minimum", "bonded_neighbours_Å": {"Ti61": "9 Ti at 2.77 to 2.93", "Ti62": "9 Ti at 2.77 to 2.93"}, "loewdin_charges_e": {"Ti61": 0.2, "Ti62": 0.2, "mean of all atoms": 0.18}, "moments_muB": {"cell": 0.58, "Ti61": -1.5, "Ti62": -1.5}, "work_function_eV": 4.06, "cell's_moment_by_method_muB": {"r²SCAN+rVV10": 0.6, "rev-vdW-DF2": 13.9, "RPBE": 1.9}, "dipole_e_Å": 0.01}, {"state": "the leaving gas", "is": "a molecule of TiI", "lengths_Å": {"Ti65–I66": 2.62}, "bonded_neighbours_Å": {"Ti65": "I66 2.62", "I66": "Ti65 2.62"}, "bader_charges_e": {"Ti65": 0.66, "I66": -0.66}, "loewdin_charges_e": {"Ti65": 0.53, "I66": -0.44, "mean of all atoms": 0.04}, "moments_muB": {"molecule": 3.0, "Ti65": 2.98}, "homo_lumo_gap_eV": {"r²SCAN+rVV10": 1.51}}]}, "structures": {"about": "Positions in Å of the reacting groups and the atoms that hold them, with the vacuum along +z. The minima and saddles are r²SCAN+rVV10's. The slab is periodic in its plane, so two bonded atoms may be printed a cell apart.", "the path's start": "Ti50 0.10 3.46 13.08; Ti51 -1.35 5.95 13.03; Ti54 2.88 3.45 13.01; Ti55 1.46 5.91 12.57; Ti56 0.04 8.37 13.03; Ti59 4.29 5.92 13.04; Ti60 2.89 8.37 13.01; Ti61 -1.48 0.80 13.08; Ti62 -2.95 3.42 12.99; Ti65 1.50 5.93 14.87; I66 -1.49 2.60 15.32", "the saddle": "Ti50 0.19 3.45 12.99; Ti51 -1.34 5.88 13.14; Ti54 2.91 3.47 13.00; Ti55 1.47 5.91 12.56; Ti56 0.02 8.33 13.05; Ti59 4.30 5.94 13.04; Ti60 2.88 8.39 13.03; Ti61 -1.48 0.92 13.11; Ti62 -3.01 3.45 12.93; Ti65 1.48 5.75 14.85; I66 -1.46 3.38 15.29", "the path's end": "Ti50 0.11 3.45 13.05; Ti51 -1.35 5.97 13.05; Ti54 2.87 3.48 13.03; Ti55 1.45 5.91 12.56; Ti56 0.06 8.35 13.03; Ti59 4.31 5.92 13.05; Ti60 2.89 8.38 13.05; Ti61 -1.46 0.85 12.98; Ti62 -2.90 3.40 13.02; Ti65 1.18 5.76 14.85; I66 -1.34 4.31 15.44"}, "notes_on_the_results": {"doubts": ["This slab's lowest state is magnetic in r²SCAN+rVV10, and more weakly so in RPBE, which wasn't checked against a measurement."]}, "run_times": ["search for an adatom's site with the learned potential PET-MAD and D3(BJ), 2 runs (66 atoms): 356 to 441 s each on 16 vCPUs (AMD EPYC).", "r²SCAN+rVV10 relaxation, with the learned potential PET-MAD choosing the steps, 8 runs (64 to 66 atoms): 549 to 2,070 s each on 32 vCPUs (AMD EPYC, Intel Xeon).", "r²SCAN+rVV10 single point, with a search for lower electronic states, 11 runs (64 to 66 atoms): 322 to 1,151 s each on 32 vCPUs (AMD EPYC, AMD EPYC 9755, Intel Xeon).", "r²SCAN+rVV10 relaxations of a molecule in the DFT code, from several shapes and spins (2 atoms): 544 s on 8 vCPUs (Intel Xeon).", "search for the step's paths with the learned potential PET-MAD and D3(BJ) (66 atoms): 297 s on 16 vCPUs (AMD EPYC).", "starts for a second search with the learned potential PET-MAD and D3(BJ) (66 atoms): 96 s on 8 vCPUs (Intel Xeon).", "searches for saddles and their ends with a learned potential, and not DFT (66 atoms): 15 s on one shared H100.", "single points on a second search's paths with the learned potential PET-MAD and D3(BJ) (66 atoms): 31 s on 4 vCPUs (AMD EPYC).", "r²SCAN+rVV10 search for saddles and their ends in the DFT code, with the learned potential PET-MAD choosing the steps (66 atoms): 2,335 s on 32 vCPUs (AMD EPYC).", "r²SCAN+rVV10 relaxation of a molecule in the DFT code, with the learned potential PET-MAD choosing the steps, 2 runs (2 atoms): 343 to 437 s each on 8 vCPUs (Intel Xeon).", "r²SCAN+rVV10 single point of a molecule in the DFT code, with a search for lower electronic states, 2 runs (2 atoms): 767 to 837 s each on 8 vCPUs (Intel Xeon).", "rev-vdW-DF2 single point of a molecule in the DFT code, with a search for lower electronic states (2 atoms): 334 s on 8 vCPUs (Intel Xeon).", "RPBE single point of a molecule in the DFT code, with a search for lower electronic states (2 atoms): 305 s on 8 vCPUs (Intel Xeon).", "rev-vdW-DF2 single point, with a search for lower electronic states, 2 runs (66 atoms): 748 to 1,395 s each on 32 vCPUs (AMD EPYC, AMD EPYC 9755).", "RPBE single point, with a search for lower electronic states, 2 runs (66 atoms): 167 to 394 s each on 32 vCPUs (AMD EPYC, Intel Xeon).", "rev-vdW-DF2 single points on 3 structures in the DFT code, with a search for lower electronic states (66 atoms): 4,411 s on 32 vCPUs (Intel Xeon).", "RPBE single points on 3 structures in the DFT code, with a search for lower electronic states (66 atoms): 2,053 s on 32 vCPUs (Intel Xeon).", "r²SCAN+rVV10 force constants by finite differences in the DFT code, 4 runs (64 to 66 atoms): 994 to 5,796 s each on 32 vCPUs (AMD EPYC, Intel Xeon).", "r²SCAN+rVV10 force constants by finite differences in the DFT code (2 atoms): 690 s on 8 vCPUs (Intel Xeon)."]}